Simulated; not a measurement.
{"property": "migration barrier of a dopant or an impurity", "host": "Ge", "host_structure": "diamond-cubic", "guest": "Sn", "defect": "interstitial Sn", "charge": 0, "unpaired_electrons": 0, "choice_of_charge": "A rough first look in r²SCAN tried the charges +4, +2 and 0, and set aside +4, for which it had no lowest form that held its carriers. This one was taken as the lowest of the rest over part of the gap. It needn't be the stable one at a given Fermi level.", "definition": "The highest point of the lowest path that was found on which the guest can travel without end in at least one direction, counted from the defect's lowest form (a form is a relaxed local minimum), at a fixed charge and spin. As for diffusion in equilibrium, the path needn't pass through that form, though a guest that starts there has to get out of it first. The guest may take a host atom's site while that atom stays beside it (within 3.3 Å for the lowest form, unless the path has a lower one, and about 4.7 Å on the way, or 0.3 Å more in the larger cell). It leaves out the energy to form the defect, and any trapping at others.", "method": "Plane-wave PAW DFT in our DFT code, on the host's r²SCAN lattice, with the supercell fixed and all atoms free. Forms were relaxed from many starts and joined by climbing-image elastic bands, in r²SCAN at 420 eV, in 64 sites with 2×2×2 k-points. The search then went on from its low forms and hops in 216 sites with one mean-value k-point. In all it took 136 relaxations and 94 bands in r²SCAN. r²SCAN's barrier is from single points on the deciding structures, at 520 eV with 2×2×2 k-points. HSE06's adds to each of those the change from r²SCAN to HSE06 in the 64-site cell, where both relaxed the forms and the bands. HSE06 had no search of its own. The barrier has no spin polarisation. Single points at 420 eV, with the searches' k-points, then tested the lowest form and the highest saddle against r²SCAN's triplet and, if that lay under 2.5 eV above, against a start with opposite spins. Warnings about magnetism can come from those. There is no zero-point, thermal, spin–orbit or added dispersion term.", "known_errors": "Against measured barriers of interstitials, r²SCAN missed 13 in covalent semiconductors, mostly silicon, by 0.11 eV on average (at worst 0.75 too low); 5 of H, Li and He in TiO₂, SnO₂ and In₂O₃ by 0.42 eV on average (at worst 1.15 too low); and 10 loosely measured ones, most in nitrides, by 0.43 eV on average (at worst 1.15 too low). HSE06 did about as well. None was of a halogen or in HfO₂, ZrO₂ or Al₂O₃, and a measured barrier can include trapping or be along a harder direction. The search can miss a lower form or path. A second one, with other random starts and twice the effort, moved 3 of 97 barriers by over 0.1 eV. VASP, on the same structures, came within 0.02 eV of 18 r²SCAN barriers of closed-shell defects in hosts with a gap, on average, and 0.11 at worst.", "doubts": ["Some of these results are doubtful; see the notes after them."], "migration_barrier_eV": {"r2SCAN": 1.02, "HSE06": 1.04}, "r2SCAN_barrier_is_for_travel": "in all three dimensions", "directions": {"about": "These are r²SCAN's as relaxed, and those by extent count from form A. Directions and planes are in the conventional cell, and stand for their equivalents, which together may span more dimensions than one path does. All but the lowest had a lighter search, and so are upper bounds.", "r2SCAN_barriers_by_extent_of_travel_eV": {"in all three dimensions": 1.03}, "if_it_never_rests_on_a_host_site": {"r2SCAN_barrier_eV": 0.87, "from_a_form_whose_r2SCAN_energy_is_eV": 0.29, "which_is": "Sn between the sites, with a displaced Ge atom 2.7 Å from it. Nearest to the guest are 4 Ge at 2.56 to 2.76 Å and 3 Ge at 2.99 to 3.07 Å."}}, "path": {"about": "Structures and energies here are r²SCAN's as relaxed, before the final single points, and energies count from form A. A letter stands for all of a form's copies by symmetry, and a hop may be taken either way. Up to five of the lowest forms are listed, with those on the path. Other atoms than those named may lie well off their sites. A hop's end can differ from its form's energy, since with few k-points the copies do, and since nearly alike structures count as one form.", "forms": {"A": {"r2SCAN_energy_eV": 0.0, "is": "Sn on a site of Ge, with a displaced Ge atom 3.0 Å from it. Nearest to the guest are 4 Ge at 2.60 to 2.64 Å and 1 Ge at 2.98 Å."}, "B": {"r2SCAN_energy_eV": 0.09, "is": "Sn on a site of Ge, with a displaced Ge atom 2.8 Å from it. Nearest to the guest are 5 Ge at 2.58 to 2.75 Å."}, "C": {"r2SCAN_energy_eV": 0.14, "is": "Sn on a site of Ge, with a displaced Ge atom 2.6 Å from it. Nearest to the guest are 4 Ge at 2.58 to 2.63 Å."}, "D": {"r2SCAN_energy_eV": 0.25, "is": "Sn on a site of Ge, with a displaced Ge atom 3.0 Å from it. Nearest to the guest are 4 Ge at 2.59 to 2.71 Å and 1 Ge at 2.96 Å."}, "E": {"r2SCAN_energy_eV": 0.27, "is": "Sn on a site of Ge, with a displaced Ge atom 2.7 Å from it. Nearest to the guest are 5 Ge at 2.58 to 2.72 Å."}}, "hops": [{"hop": 1, "between": ["E", "A"], "largest_moves": "Ge by 1.4 Å", "r2SCAN_energies_along_it_eV": [0.27, 0.37, 0.52, 0.22, 0.02]}, {"hop": 2, "between": ["D", "E"], "largest_moves": "Ge by 2.5 Å", "r2SCAN_energies_along_it_eV": [0.25, 0.38, 0.46, 0.48, 0.55, 0.56, 0.39, 0.27]}, {"hop": 3, "between": ["E", "E"], "largest_moves": "Ge by 2.2 Å, Ge by 2.2 Å and Sn by 2.0 Å", "r2SCAN_energies_along_it_eV": [0.27, 0.56, 1.0, 1.02, 1.03, 0.59, 0.33, 0.35], "is_the_highest": true}], "a_sequence_of_hops_that_repeats": [1, 2, 2, 3, 1], "at_the_highest_saddle": "Nearest to the guest are 5 Ge at 2.77 to 2.89 Å."}, "r2SCAN_as_relaxed_by_sites_in_the_supercell_eV": {"64": 0.88, "216": 1.03, "64, for the larger cell's form and saddle": 0.95}, "structures": {"about": "The cells are the host's r²SCAN ones. The atoms are those within 4.5 Å of the guest, in Å from it, as r²SCAN relaxed them. The saddle needn't lie beside the lowest form.", "space_group": "Fd-3m (227)", "conventional_cell_ang": [[5.675, 0.0, 0.0], [0.0, 5.675, 0.0], [0.0, 0.0, 5.675]], "supercell_ang": [[0.0, -17.025, 0.0], [-17.025, 0.0, 0.0], [0.0, 0.0, -17.025]], "lowest_form": ["Sn 0.00 0.00 0.00", "Ge 1.56 -1.50 -1.45", "Ge -1.46 -1.48 1.57", "Ge -1.47 1.56 -1.49", "Ge 1.46 1.42 1.69", "Ge 1.99 2.06 -0.84", "Ge -2.82 0.02 -2.82", "Ge -2.81 -2.85 0.07", "Ge 0.06 -2.86 -2.81", "Ge -2.82 2.88 0.05", "Ge -2.81 0.02 2.93", "Ge 0.06 -2.84 2.93", "Ge 2.90 -0.02 -2.88", "Ge 2.93 -2.86 0.05", "Ge -0.04 2.98 -2.91", "Ge 0.04 2.93 2.96", "Ge 2.96 -0.03 2.99", "Ge 3.83 2.11 0.96"], "highest_saddle": ["Sn 0.00 0.00 0.00", "Ge 1.62 1.56 1.62", "Ge -1.03 1.85 1.90", "Ge 1.90 1.85 -1.04", "Ge 1.87 -1.09 1.87", "Ge -1.64 -1.71 -1.65", "Ge -2.43 0.46 -2.44", "Ge -2.45 -2.51 0.52", "Ge 0.52 -2.51 -2.45", "Ge -2.40 3.29 0.45", "Ge 0.45 3.29 -2.41", "Ge -2.40 0.40 3.33", "Ge 3.34 0.40 -2.40", "Ge 0.45 -2.46 3.33", "Ge 3.33 -2.46 0.44", "Ge -3.81 1.84 -0.95", "Ge -0.94 1.84 -3.81", "Ge -3.81 -1.01 1.90", "Ge 1.91 -1.01 -3.81", "Ge -0.95 -3.88 1.90", "Ge 1.90 -3.88 -0.95"]}, "notes_on_the_results": {"doubts": ["The lowest form's or the saddle's largest moves, in the smaller cell and then in HSE06, add up to over 0.8 Å, so HSE06's value is less sure."]}, "warnings_in_any_run_including_those_set_aside": {"cutoff_below_recommended": "The cutoff of 420 eV is below the recommended 500 eV.", "neb_end_point": "The last end point has a residual force of 0.0727 eV/Å, so the barrier from this end point is underestimated.", "lost_moment": "An atom or the cell lost its initial magnetic moment.", "gap_may_close": "At image 6 and the last end point: The band gap may be spurious or overestimated because this calculation uses exact exchange with too few k-points."}, "run_times": ["a first look at one charge, with several r²SCAN relaxations side by side, in our DFT code (65 atoms): 434 s on 16 vCPUs (AMD EPYC).", "a stretch of the search, which is many r²SCAN relaxations and elastic bands, in our DFT code, 7 runs (65 atoms): 2,868 to 6,603 s each on 16 vCPUs (AMD EPYC).", "r²SCAN single point, in our DFT code, 2 runs (65 atoms): 70 to 80 s each on 16 vCPUs (AMD EPYC).", "a stretch of the search, which is many r²SCAN relaxations and elastic bands, in our DFT code, 3 runs (217 atoms): 3,175 to 6,825 s each on 32 vCPUs (AMD EPYC).", "r²SCAN single point, at the higher cutoff and on the finer mesh, in our DFT code, 7 runs (217 atoms): 571 to 1,100 s each on 16 vCPUs (AMD EPYC, Intel Xeon).", "relaxations in r²SCAN and then in HSE06, in our DFT code, 3 runs (65 atoms): 357 to 374 s each on 16 vCPUs (AMD EPYC).", "elastic bands in r²SCAN and then in HSE06, with their ends' relaxations, in our DFT code, 4 runs (65 atoms): 1,558 to 2,589 s each on 16 vCPUs (AMD EPYC).", "HSE06 single point, in our DFT code (65 atoms): 259 s on 16 vCPUs (AMD EPYC).", "r²SCAN single points that test a closed shell against spin-polarised states, in our DFT code (217 atoms): 1,036 s on 32 vCPUs (AMD EPYC).", "r²SCAN and HSE06 single points that test a closed shell against spin-polarised states, in our DFT code, 2 runs (65 atoms): 1,929 to 2,148 s each on 16 vCPUs (AMD EPYC)."]}